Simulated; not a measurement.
{"formula": "BiPaO4", "space_group": "I4_1/amd", "property": "electric field gradients and quadrupole couplings", "method": {"name": "r²SCAN", "program": "dft", "known_error": "In our tests on 74 crystals, 83 quadrupole couplings of various elements lay typically 10% from the measured ones, and within 25% four times in five, though small ones can be far off."}, "notes": ["The gradients are for atoms at rest. Vzz is the tensor's principal value of largest size. A coupling is the size of eQVzz/h, for the isotope's tabulated quadrupole moment Q (Stone, IAEA, INDC(NDS)-0833, 2021, and for Bi arXiv:2503.19488). The gradients are calculated with harder PAW data than usual, which can change the gradients at elements other than Bi by about a tenth.", "Spin–orbit coupling is left out, which can move the gradients at and beside Bi and Pa. In our tests it moved some heavy elements' by next to nothing, and Bi's in Bi₂Se₃ by over half.", "The remaining notes are on the crystal's structure and ground state.", "Few compounds of Pa have been made, so a missing competing phase is likelier than usual.", "Where empty 5f levels set the gap, that in r²SCAN can be far narrower than a hybrid functional's, and we haven't tested it against measurement.", "With spin–orbit coupling a gap in r²SCAN is usually too narrow, so it needn't be nearer the real one than the gap without."], "caution": "The crystal's structure or ground state is in some doubt; see the notes after the results.", "structure": {"origin_choice": 2, "cell": {"a": 5.496, "c": 10.854}, "sites": [["Bi", "4a", 0, 0.75, 0.125], ["Pa", "4b", 0, 0.25, 0.375], ["O", "16f", 0.2696, 0, 0]], "relaxed_in": "r²SCAN", "starting_structure": "a guess, made by putting other elements into another crystal's structure, and relaxing or resizing it with learned potentials"}, "values": {"sites": {"Bi": {"Vzz_1e21_V_per_m2": -0.33, "asymmetry": 0.0, "Vzz_axis": "along c", "isotope": "209Bi", "quadrupole_coupling_size_MHz": 3.33, "highest_NQR_line_MHz": 0.555}, "Pa": {"Vzz_1e21_V_per_m2": -4.16, "asymmetry": 0.0}, "O": {"Vzz_1e21_V_per_m2": -0.65, "asymmetry": 0.4, "isotope": "17O", "quadrupole_coupling_size_MHz": 0.405, "highest_NQR_line_MHz": 0.118}}}, "ground_state": {"method": "r²SCAN", "program": "dft", "energy_above_hull_meV_per_atom": 17, "magnetic_order": "none"}, "notes_on_the_results": {"notes": ["By Löwdin's projections, Bi's p orbital along the axis of Vzz holds 0.50 electrons, and the two across it 0.49 each on average. These counts move charge from anions to cations, so they compare only between sites with like neighbours, and to about 0.03 electron. In our tests an imbalance of under 0.2 electron followed the gradient poorly.", "The remaining notes are on the crystal's structure and ground state.", "The crystal lies 17 meV per atom above another structure of this formula, one from our own calculations in space group R-3m."]}, "run_times": {"this_property": ["r²SCAN single point with electric field gradients (12 atoms, 245 k-points, 800 eV cutoff): 30 s on 4 vCPUs (AMD EPYC).", "r²SCAN single point (12 atoms, 245 k-points): 13 s on 4 vCPUs (AMD EPYC).", "Together these used 2.9 vCPU-minutes."]}}